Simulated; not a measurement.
{"title": "On bare hexagonal La₂O₃(0001), one La atom takes 2 tfac", "sort": "removal by an acid", "process": "A model of a step in thermal atomic layer etching. Materials and reagents are varied systematically, so this pair needn't be a known or workable etch.", "surface": "bare hexagonal La₂O₃(0001). The reacting atom is one of the top La atoms, chosen for its low coordination. It starts with 6 O as neighbours.", "notation": "Each energy is that of its equation's right side less the left, so it's negative where energy is released. What isn't in square brackets is a gas. tfac is trifluoroacetylacetonate.", "series": [{"series": "On oxides, a metal atom takes 2 tfac", "what_changes": "the surface", "here": "bare hexagonal La₂O₃(0001)"}, {"series": "On bare hexagonal La₂O₃(0001), one La atom takes 2 of an anionic ligand", "what_changes": "the ligand", "here": "tfac"}, {"series": "On bare hexagonal La₂O₃(0001), one La atom takes one tfac after another", "what_changes": "their number", "here": 2}], "method": {"slab": "The slab was cut from the bulk crystal, with 2 layers of five planes, of which the lowest is held. Its back is bare and relaxed. For this record DFT relaxed all but the 45 held atoms of the slab's 90 (La₃₆O₅₄), in a periodic cell of 11.79 by 11.79 Å at 120° (1.20 nm²) that is 30 Å high.", "dft": "Plane-wave PAW DFT in our DFT code, with a cutoff of 570 eV (around which the plane waves fade out), a 2×2 mesh of k-points shifted from Γ by 0.5 and 0.5 of a step, Gaussian smearing of 0.02 eV and a dipole correction. Each gas is one molecule in a box, at the same cutoff. Structures were converged on r²SCAN+rVV10's own forces, to 0.03 eV/Å unless a doubt says otherwise, by our optimiser, in which a learned potential only chooses the next point. Each energy is then a single point with a search for lower electronic states, magnetic ones included. The values in HSE06-D3(BJ), rev-vdW-DF2, RPBE and ωB97M-V are such single points on r²SCAN+rVV10's structures, and not those methods' own minima or saddles. RPBE has no dispersion term, so can put a state that dispersion binds, as it does a large adsorbed molecule, far too high.", "search": "Each changed surface was searched with the potential PET-MAD-S 1.6, learned from r²SCAN without spin, with D3(BJ) added, in 432 to 480 relaxations from random starts, short hot dynamics, ligands placed anew, hops of anions and hops of protons. Only forms in which every ligand is whole and bonded to the reacting atom, and no other metal atom has moved by over 1.6 Å, were counted. Those counts include a deeper search, from new starts and with more moves of anions, for the surface with 1 tfac on its La atom and 1 H on its O atoms and the surface with 2 tfac on its La atom and 2 H on its O atoms. Molecules' shapes and spins were searched with the learned potential OrbMol-v2. DFT relaxed the lowest one or few of each, and its own lowest is given. A lower form may exist."}, "known_errors": ["This sort missed our check against whether acetylacetone etches oxide powders continuously, a little or not at all, which tests only an order. Over 9 cases, the energy of an atom's whole removal from one flat face in r²SCAN+rVV10 put 7 of 20 like pairs (35%) in the measured order, where the mark was 75% and chance gives 50%. So these energies alone don't tell which oxides an acid etches. No other acid was tested. Split afterwards, 4 of 6 pairs of one valence were right, but only 3 of the other 14. The likely reason is that these energies lack the entropy of the gas that is used up, and so favour a metal that takes more ligands.", "A search with twice the effort and another seed led DFT to a form of one of the changed surfaces over 0.1 eV lower in 11 of 46 repeated cases (by up to 1.33 eV). Those repeats were made without any deeper search. On halides, slabs with 1.5 to 2.1 times the atoms changed 12 cases' energies by 0.076 eV on average (2.1% of their mean size), and by at most 0.22. VASP, on the same structures and where it found the same total moments, changed 26 cases' energies by 0.035 eV on average (1.3% of their mean size), and by at most 0.18. A finer k-mesh changed 24 cases' energies by 0.007 eV on average (0.2% of their mean size), and by at most 0.08.", "With two or more ligands on the atom, one search alone can miss a far lower form. ", "Molecules and crystals passed our check of the changes between like cases, against measured or tabulated enthalpies, which include the vibrations that these energies lack. r²SCAN+rVV10's mean errors, with their shares of the enthalpies' mean size, were 0.17 eV (5%) for 19 sublimations of halides, 0.10 eV (9%) for 13 gaseous dimers and adducts, 0.31 eV (33%) for 9 gas reactions that each exchange two to four F for Cl (half of it from InF₃ alone) and 0.33 eV (35%) for 4 reactions that form gaseous acetylacetonates. In the first two groups its values mostly lie above the enthalpies. On r²SCAN+rVV10's structures the four shares were 4, 8, 50 and 52% in HSE06-D3(BJ); 11, 10, 39 and 46% in rev-vdW-DF2; 43, 42, 41 and 53% in RPBE; 4, 5, 35 and 24% in ωB97M-V.", "Energies are electronic ones, extrapolated to no smearing, with no zero-point, thermal or entropy terms and no spin–orbit coupling. They hold for this slab and coverage, and the slab's size wasn't varied for this case.", "These are differences between minima. No barrier was calculated, nor any decomposition of the ligands, and each gas is the one written molecule, though some would condense or form larger ones."], "doubts": ["Some of these results are doubtful; see the notes after them."], "values": [{"quantity": "energy to take up the last ligand from its acid", "definition": "[the surface with 1 tfac on its La atom and 1 H on its O atoms] + Htfac → [the surface with 2 tfac on its La atom and 2 H on its O atoms]", "eV": {"r²SCAN+rVV10": -2.6, "HSE06-D3(BJ)": -2.63, "rev-vdW-DF2": -2.17, "RPBE": -0.6, "ωB97M-V": -2.77}, "agreement": "The 4 methods with dispersion agree on the sign, and span 0.60 eV, or 23% of r²SCAN+rVV10's value. RPBE, without dispersion, has the same sign as r²SCAN+rVV10."}], "states": {"about": "All of these are r²SCAN+rVV10's, unless a key names another method. An atom's number is its place in the cell, and a bonded neighbour is any atom within about 1.3 times the sum of the covalent radii. A slab's gap and edges are those of the whole thin slab at its k-points, surface states and underside included, so they aren't the material's own. Those points omit Γ, so they can overstate even the slab's gap, and serve only to compare states. The dipole is the whole cell's, and is positive where its positive end is on top. Numbers differ from state to state. Positions are those of the reacting atom, its ligands and their bonded neighbours, or of the atoms around a vacancy, with the vacuum along +z.", "each": [{"state": "the starting surface", "formula": "La₃₆O₅₄", "bonded_neighbours_Å": {"La78": "O87 2.35, O90 2.35, O86 2.35, O69 2.72, O70 2.72, O72 2.72"}, "bonds_that_tie_it_to_the_surface_Å": {"La78": [2.35, 2.35, 2.35, 2.72, 2.72, 2.72]}, "bader_charges_e": {"La78": 2.09}, "gap_eV": {"r²SCAN+rVV10": 4.45, "HSE06-D3(BJ)": 5.39}, "band_edges_from_the_vacuum_eV": {"r²SCAN+rVV10": {"highest_filled": -5.74, "lowest_empty": -1.29}, "HSE06-D3(BJ)": {"highest_filled": -6.37, "lowest_empty": -0.98}}, "dipole_e_Å": 0.01}, {"state": "the surface with 1 tfac on its La atom and 1 H on its O atoms", "formula": "La₃₆C₅H₅O₅₆F₃", "other_starts_relaxed_by_dft_lie_higher_by_eV": [0.0, 0.0, 0.04], "bonded_neighbours_Å": {"La78": "O90 2.31, O86 2.32, O87 2.37, O72 2.68, O91 2.74, O69 2.87, O70 2.88", "H105": "O82 0.97"}, "bonds_that_tie_it_to_the_surface_Å": {"La78": [2.31, 2.32, 2.37, 2.68, 2.87, 2.88]}, "ligands'_bonds_to_metal_atoms_Å": ["tfac: O91–La74 2.73, O91–La75 2.84, O91–La78 2.74, O100–La74 2.59"], "rise_from_its_starting_place_Å": -0.02, "bader_charges_e": {"La78": 2.1, "O91": -1.25, "O100": -1.25, "sum over the ligands": -0.87}, "gap_eV": {"r²SCAN+rVV10": 2.69, "HSE06-D3(BJ)": 3.68}, "dipole_e_Å": 0.33}, {"state": "the surface with 2 tfac on its La atom and 2 H on its O atoms", "formula": "La₃₆C₁₀H₁₀O₅₈F₆", "other_starts_relaxed_by_dft_lie_higher_by_eV": [0.1, 0.1, 0.15], "bonded_neighbours_Å": {"La78": "8 O at 2.33 to 2.74", "H105": "O84 0.96", "H120": "O90 0.96"}, "bonds_that_tie_it_to_the_surface_Å": {"La78": [2.33, 2.35, 2.61, 2.71, 2.71]}, "ligands'_bonds_to_metal_atoms_Å": ["tfac: O91–La77 2.74, O91–La78 2.74, O100–La74 2.74, O100–La77 2.64", "tfac: O106–La78 2.59, O115–La74 2.74, O115–La78 2.62"], "rise_from_its_starting_place_Å": 0.06, "bader_charges_e": {"La78": 2.17, "O91": -1.25, "O100": -1.27, "O106": -1.24, "O115": -1.26, "sum over the ligands": -1.74}, "gap_eV": {"r²SCAN+rVV10": 2.39, "HSE06-D3(BJ)": 3.41}, "band_edges_from_the_vacuum_eV": {"r²SCAN+rVV10": {"highest_filled": -5.07, "lowest_empty": -2.68}, "HSE06-D3(BJ)": {"highest_filled": -5.7, "lowest_empty": -2.28}}, "dipole_e_Å": 0.34}, {"state": "Htfac", "formula": "C₅H₅O₂F₃", "bonded_neighbours_Å": {"H1": "O11 1.02"}, "bader_charges_e": {"H1": 0.65, "O11": -1.19}}]}, "notes_on_the_results": {"doubts": ["In the surface with 2 tfac on its La atom and 2 H on its O atoms the ligands come within 2.9 Å of their periodic images, so its energy is that of a crowded layer."]}, "run_times": ["r²SCAN+rVV10 relaxation in our DFT code, with the learned potential PET-MAD choosing the steps, 9 runs (90 to 120 atoms): 78 to 869 s each on 16 vCPUs (AMD EPYC, Intel Xeon).", "r²SCAN+rVV10 single point in our DFT code, with a search for lower electronic states, 9 runs (90 to 120 atoms): 175 to 704 s each on 16 vCPUs (AMD EPYC, Intel Xeon).", "search for low forms with the learned potential PET-MAD and D3(BJ), 6 runs (92 to 120 atoms): 1,403 to 4,482 s each on 16 vCPUs (AMD EPYC).", "search for low forms with the learned potential PET-MAD and D3(BJ) (90 atoms): 1,950 s on 32 vCPUs (AMD EPYC).", "rev-vdW-DF2 single point in our DFT code, with a search for lower electronic states, 3 runs (90 to 120 atoms): 117 to 249 s each on 16 vCPUs (AMD EPYC).", "RPBE single point in our DFT code, with a search for lower electronic states, 3 runs (90 to 120 atoms): 113 to 224 s each on 16 vCPUs (AMD EPYC, Intel Xeon 6975P-C).", "HSE06-D3(BJ) single point in our DFT code, with a search for lower electronic states (90 atoms): 36 s on one H200.", "ωB97M-V single point in our DFT code, with a search for lower electronic states (90 atoms): 90 s on one H200.", "HSE06-D3(BJ) single point in our DFT code, with a search for lower electronic states, 2 runs (105 to 120 atoms): 31 to 32 s each on one H100.", "ωB97M-V single point in our DFT code, with a search for lower electronic states, 2 runs (105 to 120 atoms): 110 s each on one H100.", "search for a molecule's low forms with the learned potential OrbMol-v2 (15 atoms): 101 s on 8 vCPUs (AMD EPYC).", "r²SCAN+rVV10 relaxation of a molecule in our DFT code, with the learned potential OrbMol-v2 choosing the steps (15 atoms): 47 s on 16 vCPUs (AMD EPYC).", "r²SCAN+rVV10 single point of a molecule in our DFT code, with a search for lower electronic states (15 atoms): 43 s on 16 vCPUs (AMD EPYC).", "rev-vdW-DF2 single point of a molecule in our DFT code, with a search for lower electronic states (15 atoms): 20 s on 16 vCPUs (AMD EPYC).", "RPBE single point of a molecule in our DFT code, with a search for lower electronic states (15 atoms): 10 s on 16 vCPUs (AMD EPYC).", "HSE06-D3(BJ) single point of a molecule in our DFT code, with a search for lower electronic states (15 atoms): 19 s on one H200.", "ωB97M-V single point of a molecule in our DFT code, with a search for lower electronic states (15 atoms): 22 s on one H200."]}